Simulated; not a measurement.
{"formula": "Nb2O2(SO4)3", "space_group": "Pna2_1", "property": "point defect", "of": {"defect": "Ta on Nb's site", "site": ["Nb", "4a", 0.0646, 0.1242, 0]}, "method": {"name": "DD-RSH-CAM supercell at one k-point, with the atoms held where r²SCAN left them after a search in PBEsol, and corrected for its size", "program": "VASP 6.6.1, with our DFT code for the band gap and the permittivities, and pydefect 0.10.1 for the correction", "known_error": "Only four levels of V to Ni in semiconductors were checked, which were 0.5 eV from measured ones on average and up to 1.2; those tests had no 4d or 5d guest."}, "notes": ["Where Ta has a partly filled d or f shell, its levels are less sure, since its structures and spins come from semilocal functionals, and a hybrid too can misplace such a shell.", "An electron that might trap itself beside it wasn't sought. This Ta has no valence electron left to give once the defect's charge is 0, so at +2 the further holes are on the host's atoms. Only the nearest neighbours are listed, so longer bonds may be left out.", "Spin–orbit coupling is left out, though it is strong in the 5d shell of Ta, so any level or spin that involves that shell is less sure.", "The remaining notes are on the crystal's structure and ground state.", "In a wide-gap oxide of Ti, V, Nb, Ta, Mo or W, the gap in r²SCAN is typically 0 to 15% below the measured edge of absorption, by our tests."], "caution": "Some of these results are doubtful; see the notes after them.", "structure": {"cell": {"a": 9.964, "b": 11.889, "c": 8.686}, "sites": [["Nb", "4a", 0.0646, 0.1242, 0], ["Nb", "4a", 0.1193, 0.6205, 0.0459], ["S", "4a", 0.0542, 0.1392, 0.4323], ["S", "4a", 0.1675, 0.496, 0.6546], ["S", "4a", 0.2413, 0.3562, 0.1101], ["O", "4a", 0.0074, 0.0389, 0.5185], ["O", "4a", 0.0386, 0.7667, 0.9661], ["O", "4a", 0.0533, 0.4615, 0.5463], ["O", "4a", 0.0581, 0.1161, 0.2694], ["O", "4a", 0.0691, 0.1312, 0.8069], ["O", "4a", 0.1141, 0.5739, 0.7689], ["O", "4a", 0.1234, 0.6497, 0.2348], ["O", "4a", 0.1282, 0.8218, 0.5386], ["O", "4a", 0.137, 0.281, 0.0421], ["O", "4a", 0.1869, 0.1733, 0.4917], ["O", "4a", 0.2121, 0.4693, 0.0445], ["O", "4a", 0.2368, 0.3996, 0.7109], ["O", "4a", 0.2425, 0.3546, 0.2736], ["O", "4a", 0.2459, 0.0627, 0.0427]], "relaxed_in": "r²SCAN", "starting_structure": "a measured one from the Crystallography Open Database"}, "values": {"host_band_gap_eV": 7.09, "stable_charges": [2, 1, 0], "transition_levels": [{"charges": "+2/+1", "above_valence_band_eV": 0.98, "below_conduction_band_eV": 6.11}, {"charges": "+1/0", "above_valence_band_eV": 1.94, "below_conduction_band_eV": 5.15}]}, "ground_state": {"method": "r²SCAN", "program": "our DFT code", "energy_above_hull_meV_per_atom": 0, "magnetic_order": "none"}, "notes_on_the_results": {"notes": ["Charges from +2 to −2 were calculated, in a supercell of 76 atoms whose images lie 8.7 Å apart. There, at one mean-value k-point, away from Γ, VASP relaxed 18 defect structures with PBEsol, and then, with r²SCAN, the best at each charge that the defect held. A relaxation stops, often at its first step in the second functional, once it is predicted to gain under 4 meV more in the first or 8 meV in the second, and that gain is counted. One that runs out of steps may have up to 50 meV left. The size correction (after Kumagai and Oba) uses a static permittivity of 5.2 to 10.8 by axis. Of two sites it is on the one that is lowest at a charge of 0, by 0.00 eV in PBEsol. Its other charges were started only there, and on another site its levels may differ.", "VASP then ran DD-RSH-CAM on three of the defect's structures and on the perfect cell, with the atoms held. Those are the states that were stable in r²SCAN or might become so, with any other spin that lay lowest in PBEsol but that neither of the two could hold, and the hybrid hasn't tested any other charge. The valence-band top is the perfect cell's highest level, moved by r²SCAN's step from its k-point to the true top, and the gap of 7.1 eV is DD-RSH-CAM's by our DFT code. DD-RSH-CAM's share of exact exchange falls from 100% at short range to 33% at long range, which is the inverse of the crystal's electronic permittivity, and is half way between at 0.4 Å. Where a band edge is made of d levels whose shell isn't full, DD-RSH-CAM's gap can be far too wide: by 1 to 3 eV in the monoxides from MnO to NiO (Liu et al., 2020, J. Phys.: Condens. Matter 32, 015502). In our tests it is 0.7 eV too wide in TiO₂, whose shell is empty, and in LiCoO₂, whose cobalt has no moment, it is 6.5 eV where HSE06 gives 4.2.", "As the Fermi level rises through the gap, the defect's charge goes from +2 to +1, then 0. (+2/+1) lies 0.98 eV above the valence-band top and 6.11 eV below the conduction-band bottom. (+1/0) lies 1.94 eV above the valence-band top and 5.15 eV below the conduction-band bottom. No negative state was found to be stable in the gap.", "Counting from the valence-band top, the study from r²SCAN's energies, in HSE06's gap of 4.7 eV, has (+1/0) at 1.41 eV. That puts (+1/0) 3.33 eV below HSE06's conduction-band bottom. That study's energy at a charge of +1 isn't plain r²SCAN's, whose self-interaction tends to spread a carrier. The trapped hole's energy is taken from its orbital, as calculated in the same structure without that carrier.", "At a charge of 0, it has 5 O at 1.71 to 2.06 Å, where Nb had 5 O at 1.68 to 2.07 Å. At a charge of +1, with one unpaired electron and 92% of the atoms' spin on two O, it has 5 O at 1.71 to 2.08 Å, where Nb had 5 O at 1.68 to 2.07 Å. At a charge of +2, it has 6 O at 1.93 to 2.19 Å, where Nb had 5 O at 1.68 to 2.07 Å, and lies 0.6 Å off the site, and one O atom has moved 1.8 Å off its site, and two O have formed a bond of 1.48 Å.", "At a charge of +1, DD-RSH-CAM leaves a force of 3.0 eV/Å, net of any in the perfect cell, on an atom, so that state might gain up to some tenths of an eV by relaxing. With self-interaction taken out, the study in r²SCAN traps a hole 1.41 eV from the valence-band top, at a charge of +1. Methods can differ by half an eV or more on such a carrier, even on one structure.", "In the study in r²SCAN, the last hole at a charge of +2 is bound hardly more deeply, if at all, than one that traps itself in the perfect crystal, which gains 1.02 eV with its self-interaction avoided. So it may belong or pass to the host, and that charge may not be stable."]}, "run_times": {"this_property": ["Our DFT code, r²SCAN DFPT permittivity and Born charges with their ground state (76 atoms, 12 k-points, further k-points of its own for the field's response): 1.9 min on 16 vCPUs (Intel Xeon).", "Our DFT code, RPA@r²SCAN dielectric matrix at one q-point with its ground state (76 atoms, 1 k-point, 4,292 empty bands, 100 eV screening cutoff): 6.7 min on 16 vCPUs (Intel Xeon).", "Our DFT code, DD-RSH-CAM single point (76 atoms, 4 k-points): 5.5 min on 32 vCPUs (Intel Xeon).", "Our DFT code, DD-RSH-CAM's screened stand-in single point with band energies (76 atoms, 4 k-points, bands at 3 k-points): 7.0 min on 32 vCPUs (Intel Xeon).", "Our DFT code, r²SCAN single point (76 atoms, 12 k-points): 90 s on 4 vCPUs (Intel Xeon Platinum 8124M).", "Our DFT code, HSE06 single point with band energies (76 atoms, 4 k-points, bands at 3 k-points): 6.2 min on 32 vCPUs (Intel Xeon).", "Our DFT code, r²SCAN single point with band energies (76 atoms, 24 k-points, bands at 4 k-points): 94 s on 4 vCPUs (Intel Xeon 6975P-C).", "Our DFT code, r²SCAN DFPT Γ-point phonons, permittivity and Born charges with their ground state (76 atoms, 12 k-points, further k-points of its own for the field's response): 11 min on 16 vCPUs (Intel Xeon 6975P-C).", "pydefect, finite-size charge corrections, 24 runs: 2 to 5 s each on 4 vCPUs, summing to 65 s.", "Its runs, timed or not, include those on the perfect crystal, and the semilocal search for the defect's structures."]}}